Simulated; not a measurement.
{"formula": "YAuS2", "space_group": "C2/c", "property": "band gap", "method": {"name": "HSE06, without phonons or spin–orbit coupling, but for the values that name the coupling", "program": "dft", "known_error": "In our tests on 150 semiconductors to which it gave 1 to 4 eV, HSE06 missed the measured gap by 0.3 eV on average, and was up to about 1 eV too narrow in ionic ones."}, "notes": ["The change that spin–orbit coupling makes to the gap is from HSE06 made self-consistent with it.", "In our tests on 16 gaps under 4 eV, HSE06 with the coupling was 0.2 eV narrower than measured on average, and it can be 1 eV narrower in an ionic crystal.", "Coordinates of k are in the reciprocal axes of the conventional cell."], "caution": "The crystal's structure or ground state is in some doubt; see the notes after the results.", "structure": {"cell": {"a": 13.744, "b": 4.064, "c": 7.145, "beta": 101.89}, "sites": [["Y", "4c", 0.25, 0.25, 0], ["Au", "4a", 0, 0, 0], ["S", "8f", 0.1473, 0.2532, 0.6308]], "relaxed_in": "r²SCAN+rVV10", "starting_structure": "a calculated one from the Alexandria database"}, "values": {"band_gap_eV": 2.3, "gap_type": "indirect", "valence_top_at": "zone-boundary point k = (1, 0, 0)", "conduction_bottom_at": "zone-boundary point k = (0.5, 0.5, −0.5)", "least_direct_gap_eV": 2.55, "least_direct_gap_at": "zone-boundary point k = (1, 0, 0)", "band_gap_with_spin_orbit_eV": 2.21, "least_direct_gap_with_spin_orbit_eV": 2.44}, "ground_state": {"method": "r²SCAN+rVV10", "program": "dft", "energy_above_hull_meV_per_atom": 65, "band_gap_eV": 1.64, "band_gap_with_spin_orbit_eV": 1.54, "magnetic_order": "none"}, "notes_on_the_results": {"notes": ["The remaining notes are on the crystal's structure and ground state.", "Another structure of this formula, one built by analogy with a form of YCuS₂, in space group Pnma, lies 24 meV per atom below the crystal."]}, "run_times": {"this_property": ["HSE06 single point with band energies (8 atoms, 64 k-points, bands at 4 k-points): 20 s on 16 vCPUs (Intel Xeon).", "HSE06 single point (8 atoms, 16 k-points): 10 s on 16 vCPUs (Intel Xeon).", "HSE06+SOC single point (8 atoms, 16 k-points): 30 s on 16 vCPUs (Intel Xeon).", "Together these used 16 vCPU-minutes."]}}